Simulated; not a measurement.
{"formula": "KBH4", "space_group": "P4_2/nmc", "property": "relaxed structure and ground state", "method": {"name": "PBE", "program": "dft", "in_general": "The crystal is relaxed with density functional theory in a plane-wave PAW code, using PBE, a GGA functional, with spin. DFT starts from a learned potential's guess (PET-MAD or PET-OMat) where that lies near the starting structure, and from the starting structure too where the guess goes far. A few collinear magnetic orders are tried wherever a moment survives, and the relaxation keeps the starting symmetry unless such an order lowers it. All this is at 0 K, for perfectly ordered crystals, without zero-point energy, spin–orbit coupling, a Hubbard U or long-range dispersion forces.", "caveats": ["At room temperature it is cubic, with its BH₄ ions oriented at random. This is the ordered tetragonal form that it takes when cold."]}, "structure": {"origin_choice": 2, "cell": {"a": 4.752, "c": 6.672}, "sites": [["K", "2a", 0.75, 0.25, 0.75], ["B", "2b", 0.75, 0.25, 0.25], ["H", "8g", 0.25, 0.5385, 0.6437]], "relaxed_in": "PBE", "starting_structure": "a measured one, of the deuterated compound, from the Crystallography Open Database", "before_relaxation": {"space_group": "P4_2/nmc", "origin_choice": 2, "cell": {"a": 4.684, "c": 6.571}, "sites": [["K", "2a", 0.75, 0.25, 0.75], ["B", "2b", 0.75, 0.25, 0.25], ["H", "8g", 0.25, 0.54, 0.644]]}}, "values": {"volume_Å3_per_atom": 12.56, "density_g_per_cm3": 1.19, "formation_energy_eV_per_atom": -0.399, "band_gap_eV": 6.12, "least_direct_gap_eV": 6.13, "magnetic_order": "none"}, "measured": ["Measured at an unlisted temperature: a = 4.684 Å and c = 6.571 Å (Renaudin et al., Journal of Alloys and Compounds 375, 98, 2004; COD 1533050). That crystal had deuterium in place of hydrogen. The relaxed volume is 4.5% larger. In the measured cell, the relaxed fractional coordinates put every atom within 0.01 Å of its measured place."], "notes_on_the_results": {"notes": ["Relaxed KBH₄: space group P4_2/nmc, 12 atoms in the primitive cell, 12.56 Å³ per atom, 1.19 g/cm³", "Neighbours: K has 12 H (4 at 2.81 and 8 at 2.83 Å). B has 4 H at 1.23 Å. H has 1 B at 1.23 Å and 3 K (1 at 2.81 and 2 at 2.83 Å).", "Formation energy: −0.399 eV per atom, from bcc K (space group Im-3m), α-rhombohedral B (space group R-3m) and H₂ molecules.", "Magnetism: no moments survive from a start with parallel spins.", "Band gap (PBE): 6.12 eV, indirect, from Γ to a point near k = (0, 0, 0.2). At their nearest, the two edges' k-points lie 0.19 Å⁻¹ apart. The least direct gap is 6.13 eV, at a point near k = (0, 0, 0.18). Here k is in the reciprocal axes of the conventional cell."]}, "run_times": {"this_calculation": ["PBE single point (12 atoms, 64 k-points, spin-polarised): 3 s on 4 vCPUs (AMD EPYC).", "PBE relaxation, 3 runs (12 atoms): from 3 s (64 k-points, 2 steps) to 4 s (256 k-points, 2 steps) on 4 vCPUs (AMD EPYC), summing to 11 s.", "PBE single point with band energies, 2 runs (12 atoms, 64 k-points): 3 s (bands at 13 k-points) and 4 s (bands at 62 k-points) on 4 vCPUs (AMD EPYC).", "Together these used 84 vCPU-seconds."]}}